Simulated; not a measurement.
{"formula": "AgAl2O2(PO4)", "space_group": "C2/c", "property": "refractive index and optical absorption", "method": {"name": "r²SCAN by independent particles, moved to HSE06's gap, without excitons, local fields, phonons or spin–orbit coupling", "program": "dft", "known_error": "In our tests on 54 crystals with direct gaps over 1.2 eV, it missed the refractive index measured below the gap by 3% on average, while Abbe numbers were about a quarter too high, and absorption near the edge was often only half the measured."}, "notes": ["The remaining notes are on the crystal's structure and ground state.", "r²SCAN puts Cu's and Ag's filled d levels too high, so such a compound's gap is typically 0.8 to 1.5 eV too narrow, and can close."], "values": {"refractive_index_at_long_wavelengths": 1.66, "electronic_permittivity": 2.75, "refractive_index_at_589_nm": 1.67, "refractive_index_at_589_nm_by_polarisation": {"at 5° from a": 1.66, "along b": 1.67, "nearly perpendicular to the ab plane": 1.69}, "birefringence_at_long_wavelengths": 0.028, "birefringence_at_589_nm": 0.029, "abbe_number": 66, "onset_of_direct_absorption_at_1_per_μm_eV": 5.27, "onset_above_band_gap_eV": 0.62, "onset_of_direct_absorption_at_10_per_μm_eV": 7.23, "direct_absorption_at_589_nm_per_μm": 0, "efficiency_of_an_ideal_solar_cell_0.5_μm_thick_by_direct_absorption_percent": 0.0}, "structure": {"cell": {"a": 8.446, "b": 10.859, "c": 5.694, "beta": 113.92}, "sites": [["Ag", "4e", 0, 0.1016, 0.25], ["Al", "8f", 0.1278, 0.4224, 0.1531], ["P", "4e", 0, 0.8032, 0.25], ["O", "8f", 0.0831, 0.2733, 0.9942], ["O", "8f", 0.1242, 0.4486, 0.4607], ["O", "8f", 0.1344, 0.1106, 0.7147]], "relaxed_in": "r²SCAN", "starting_structure": "a calculated one from the Alexandria database"}, "ground_state": {"method": "r²SCAN", "program": "dft", "energy_above_hull_meV_per_atom": 78, "magnetic_order": "none"}, "notes_on_the_results": {"notes": ["Every transition is moved up by 1.39 eV, which makes the least direct gap 4.85 eV, as in HSE06. The band gap in HSE06 is 4.65 eV, and without phonons nothing is absorbed between the two.", "The transition across r²SCAN's least direct gap, at Γ, is weak: its Kane energy 2|p|²/m is 0.02 eV, as a mean over polarisations. That is summed over the 2 transitions within about 0.03 eV of the lowest. The first transition at that point whose mean Kane energy is 1 eV or more lies 2.51 eV higher.", "Direct absorption that is under 1 per μm, but can still matter in a thick piece, begins at the least direct gap of 4.85 eV.", "Some polarisation reaches 1 per μm at 5.24 eV, and at 5.82 eV all of them do, a spread of 0.58 eV. The first polarisation lies at 37° from a and the last at 18° from c, 85° apart.", "Up to 12 eV, the mean ε₂, smoothed by 0.1 eV, has peaks of 2.2 at 9.5 eV and 2.4 at 10.6 eV.", "The onsets share the error of HSE06's gap. In our tests on crystals other than halides to which it gave 4 to 6 eV, HSE06 missed 14 measured band gaps by 0.4 eV on average, nearly always too narrow, and 28 edges of absorption by as much, either way."]}, "run_times": {"this_property": ["HSE06 single point with band energies (20 atoms, 24 k-points, bands at 3 k-points): 17 s on 16 vCPUs (AMD EPYC).", "r²SCAN single point with independent-particle optics (20 atoms, 80 k-points, 121 bands, k·p interpolation between the k-points): 63 s on 4 vCPUs (AMD EPYC).", "r²SCAN single point with independent-particle optics (20 atoms, 80 k-points, 1 k-point for the optics, 31 empty bands): 21 s on 4 vCPUs (AMD EPYC).", "Together these used 10 vCPU-minutes."]}}